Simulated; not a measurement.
{"property": "adsorption energy", "adsorbate": "N2O", "adsorbate_name": "nitrous oxide", "adsorbate_formula": "N2O", "surface": "TiN(111), with a full layer of NH in the places of the next N", "series": ["Adsorption of oxidants on TiN(111), with a full layer of NH in the places of the next N, changing the oxidant", "Adsorption of N2O on NHx-ended nitrides, changing the nitride", "Adsorption of N2O on TiN(111), changing how the surface is ended"], "definition": "The energy of the slab with one adsorbate, less those of the relaxed clean slab and the free adsorbate, so that a negative one means binding. It has no zero-point, thermal or spin–orbit term.", "method": "Plane-wave PAW DFT, with a dipole correction and Gaussian smearing of 0.2 eV, extrapolated to none. r²SCAN+rVV10 relaxed the slabs at a cutoff of 570 eV with a shifted 2×2 mesh, and their energies are single points with a shifted 3×3 mesh. rev-vdW-DF2 and vdW-DF2 each relaxed the lowest structure and its references again, with no search of its own (so a looser form may be lower in it) and with the slab scaled to its own lattice, at 510 eV (570 for vdW-DF2). The free adsorbate is in a box, at Γ with 0.01 eV of smearing. The DFT code's cutoffs are the middle of a smooth edge, and its single points have its search for lower electronic states. The slab's runs have no spin.", "slab": "The slab was cut from the bulk crystal, with 7 atomic layers, of which 4 are Ti. The lowest 3 are held at the bulk's places. A held layer of O covers its back. Its cell has 48 Ti, 48 N, 12 H and 12 O, and one adsorbate on one side, which is 1.08 per nm².", "search": "The learned potential PET-MAD with D3 and another learned potential proposed poses from 208 starts and 24 further moves. DFT took a few steps in 10 trials, and went on to relax 4. The search was for the whole molecule, and didn't look for its reactions, whose products may lie much lower. Starts were put in contact, so a barrier may lie between the gas and a structure here.", "known_errors": "This sort of face wasn't checked against measurements. On others r²SCAN+rVV10 mostly bound small adsorbates too strongly, with mean errors of 23% for atoms, radicals and CO on bare metals, 31% for other molecules there and 41% on bare conducting compounds. Against the RPA on its own structures, on Cu, Ru, Mo and TiN, r²SCAN+rVV10 bound molecules more strongly by 0.42 eV on average (44%, in 38 cases), and atoms and radicals by 0.45 eV (12%, in 17). rev-vdW-DF2 did so by 21% and 13%. In 70 random cases, two searches that were at least as thorough as this one differed by over 0.05 eV in five (by up to 1.2 eV, or about 50%), and in a sixth only one of them found a minimum with the molecule whole. So a lower structure is missed in a few per cent or more. In 25 cases, 1.3 to 2 times the area moved the energy by 0.02 eV on average (1%), and 0.19 at most. On ten metallic faces two more held layers moved CO's and O's energies by 0.06 eV on average (2%), and by 0.13 at most.", "notes": ["The full, ordered layer is an idealised ending."], "adsorption_energy_eV": {"r²SCAN+rVV10": -0.19, "rev-vdW-DF2": -0.16, "vdW-DF2": -0.19}, "agreement": "The 3 functionals agree on the sign. They span 0.03 eV, or 16% of r²SCAN+rVV10's value.", "in_r²SCAN+rVV10": {"geometry": {"about": "A bond here is a distance within 0.4 Å of the sum of two covalent radii, or 0.3 Å with H.", "binding": "No atom of it is within bonding distance of the surface, and it has no ordinary hydrogen bond.", "pair_that_comes_nearest_to_a_bond_ang": {"adsorbate N to surface H": 2.46}, "height_of_its_lowest_O_over_the_outermost_N_ang": 3.11, "its_most_changed_bonds_free_and_adsorbed_ang": {"N–O": [[1.179, 1.18]], "N–N": [[1.126, 1.126]]}, "largest_move_in_the_slab_but_for_H_ang": {"Ti": 0.01}, "shortest_distance_to_its_periodic_images_ang": 8.34}, "parts_of_the_energy_eV": {"straining_the_slab": 0.01, "straining_the_adsorbate": 0.0, "joining_the_two_in_those_shapes": -0.2}, "rVV10's_term_within_the_whole_eV": -0.13, "bader_charges_e": {"net_on_the_adsorbate's_atoms": -0.02}, "dipole_of_the_free_adsorbate_debye": 0.12, "work_function_clean_and_covered_eV": [2.49, 2.5], "vibrations": {"about": "Harmonic and unscaled. The slab is fixed. Modes against the surface are rough, and those under 100 cm⁻¹ aren't listed.", "free_per_cm": [2343, 1338, 617, 616], "adsorbed_per_cm": [2333, 1330, 606, 597], "change_of_zero_point_energy_on_adsorption_eV": 0.01}, "structure": {"about": "In Å, from the slab's nearest atom, with z along the outward normal.", "cell_ang": [[10.347, 0.0, 0.0], [-5.174, 8.961, 0.0], [0.0, 0.0, 27.0]], "adsorbate": ["N 2.69 0.31 2.13", "N 1.75 -0.32 2.11", "O 0.77 -0.98 2.10"], "nearest_atoms_of_the_slab": ["H 0.00 0.00 0.00", "H 2.71 1.55 0.00", "H 2.73 -1.53 0.00", "H 0.08 -2.94 0.01", "H 5.24 0.04 0.01", "N 0.08 0.04 -1.01", "N 2.67 1.54 -1.01", "N 2.67 -1.45 -1.01", "N 0.08 -2.94 -1.01", "H -2.51 -1.46 0.01"]}}, "as_the_other_functionals_relaxed_it": {"rev-vdW-DF2": {"lattice_longer_by_percent": 0.1, "distance_from_its_O_to_H_ang": 2.44}, "vdW-DF2": {"lattice_longer_by_percent": 2.5, "distance_from_its_O_to_H_ang": 2.48}}, "orbital_levels_from_the_vacuum_eV": {"about": "An empty level within 1.2 eV of the vacuum is left out.", "r²SCAN+rVV10": {"free_adsorbate": {"highest_filled": -8.64, "lowest_empty": -1.22}}}, "runs_below": "They are those on the slab with its adsorbate, and any that ran out of memory. The references' had like inputs, and are left out with their warnings. The first steps were stopped after six on purpose, which the DFT code can call a failure.", "run_times": ["relaxations with a learned potential, and not DFT (123 atoms): 17 s on one shared H100.", "search for poses with the learned potential PET-MAD-S 1.6.0 and D3 (123 atoms): 1,048 s on 16 vCPUs (AMD EPYC).", "r²SCAN+rVV10 first steps from several poses in the DFT code, 3 runs (123 atoms): 250 to 1,089 s each on 8 vCPUs (AMD EPYC, Intel Xeon).", "r²SCAN+rVV10 relaxation, 3 runs (123 atoms): 82 to 466 s each on 8 vCPUs (AMD EPYC).", "r²SCAN+rVV10 forces at displaced structures, for vibrations, in the DFT code (123 atoms): 860 s on 8 vCPUs (AMD EPYC).", "r²SCAN+rVV10 single point, 3 runs (123 atoms): 460 to 660 s each on 8 vCPUs (AMD EPYC).", "rev-vdW-DF2 relaxation (123 atoms): 284 s on 8 vCPUs (AMD EPYC).", "rev-vdW-DF2 single point (123 atoms): 88 s on 8 vCPUs (AMD EPYC).", "vdW-DF2 relaxation (123 atoms): 413 s on 8 vCPUs (AMD EPYC).", "vdW-DF2 single point (123 atoms): 182 s on 8 vCPUs (AMD EPYC)."]}